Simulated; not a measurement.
{"material": "amorphous SiO₂/largely crystalline HfO₂ with an oxide layer of 75% Ta and 25% Sr", "family": "dipole layers between amorphous silica and largely crystalline hafnia", "design": {"dopant": "Ta", "codopant": "Sr", "share": 25}, "added_cations_1e14_per_cm2": {"Sr": 1.81, "Ta": 5.44}, "method": "Learned potentials made this structure. NEP89 quenched the two films, and PET-MAD relaxed them, and then, with every mass set to 25 u, melted the middle of the stack at 5000 K, held it at 3200 K for 4.5 ps, cooled it to 1400 K in 9 ps and then to 100 K, and relaxed it. r²SCAN at 500 eV (PAW, Γ point, dipole correction) then relaxed it for up to 12 steps, towards 0.12 eV/Å. Atoms tagged 0 stayed where the potentials put them, and those tagged 2 moved as one body. The undoped stacks' and crystalline oxides' values were calculated beforehand in the DFT code, with the same PAW files. A threshold shift is the vacuum step of a blank, which is the same stack with a layer of HfO₂, less this stack's.", "check_against_measurements": "This method missed its check: for six elements, differences between mean shifts were 0.32 V off, where 0.25 was allowed and predicting no change gives 0.44. That supports a large change's direction, and not its size. The other quantities are unchecked. Measured with Sr alone, in other stacks: the most negative of five caps of unknown dose (Kirsch et al., Applied Physics Letters, 2008), whose shifts were 0.25 to 0.6 V in size (Sivasubramani et al., VLSI Symposium 2007).", "limits": "There is no silicon channel, gate metal or fixed charge, and the layer was put at the interface by hand. The potentials have no explicit long-range electrostatics. PET-MAD's energies favour large dipoles more than r²SCAN's do, so it probably exaggerates differences between layers. The slab's free faces can set its gap. The melt's height is fixed by an assumed volume for each oxide, which the added thickness mostly repeats.", "note": "This is one small glass. Its step scatters from glass to glass by 0.6 to 1.2 V, depending on the layer, so only the mean of many is a prediction. A state's shares are as the DFT code divides it among the atoms, and another division would give other shares.", "zero_of_the_shifts": "The blank only adds HfO₂ to HfO₂, which should shift nothing, yet its vacuum step lies 0.26 ± 0.05 V from that of the stack with no layer, for an unknown cause. So the zero of these shifts is unsure by about that much, and those from the blank were mostly more negative than the measured ones.", "threshold_shift_of_all_cells_V": {"mean": -0.465, "standard_error": 0.065, "cells": 127, "mean_from_the_stack_with_no_layer": -0.205}, "r2SCAN": {"vacuum_step_hafnia_less_silica_eV": -0.45, "slab_gap_eV": 2.824, "highest_filled_state_shares": {"Si": 0.0, "O": 0.94, "Hf": 0.06, "Ta": 0.0, "Sr": 0.0}, "lowest_empty_state_shares": {"Si": 0.01, "O": 0.37, "Hf": 0.06, "Ta": 0.57, "Sr": 0.0}, "threshold_shift_V": -0.711, "largest_force_left_eV_per_angstrom": 0.103, "dopants": {"Sr": {"effective_coordination_number": 6.42, "oxygen_bond_angstrom": 2.625, "share_of_its_oxygens_on_Si": 0.57, "share_of_its_oxygens_on_Hf": 0.43}, "Ta": {"effective_coordination_number": 4.9, "oxygen_bond_angstrom": 1.931, "share_of_its_oxygens_on_Si": 0.19, "share_of_its_oxygens_on_Hf": 0.7}}, "Si_O_Si_bridges": 42, "oxygens_on_one_Si": 12, "O_O_bonds": 0}, "structure_from_the_learned_potentials": {"cell_angstrom": [10.5, 10.5, 30.0], "elements": "Si Si O O Si O Si O Si Si O O O O O O Si O O Si O O Si O O O O O Si O O O O Si O O Si Si O O Si O Si Si O O Si Si O O O O O O Si O O O O O O O Si O O Si O Si Si O O Si O O O O O O Hf O Hf O O O Hf O O O O O O O Hf O O Hf O O O Hf O Hf Hf Hf Hf O Hf O Hf Hf O Hf O O O O O Hf O O Hf Hf O O Hf Hf O O O O O O O O O Hf Hf O O O Hf O Hf Hf O O O O Ta O O Ta Sr O O Sr O Ta O Ta Ta Ta O O O O O O O", "tags": "0101000011100001110111100100111111100110000111000101011000111001111011102221111221112111112212221111212212212112212121122121211112111222112111121111111111111111111111111", "positions_angstrom": [[4.026, 0.804, 6.178], [8.875, 4.476, 10.49], [7.85, 9.579, 5.332], [8.047, 5.777, 9.98], [6.425, 9.243, 6.09], [7.815, 1.216, 8.546], [9.622, 6.257, 6.007], [5.628, 2.714, 8.825], [5.069, 7.777, 11.178], [2.558, 2.622, 10.843], [1.832, 5.627, 11.648], [0.784, 2.546, 5.487], [5.471, 4.987, 5.538], [0.204, 5.222, 5.307], [9.85, 6.064, 7.626], [6.088, 7.533, 9.932], [6.9, 2.072, 9.641], [1.846, 9.819, 9.436], [6.724, 6.075, 7.599], [6.658, 6.178, 9.236], [10.16, 4.33, 9.524], [3.572, 3.789, 10.315], [0.744, 4.52, 12.276], [9.876, 7.841, 5.66], [8.093, 5.905, 5.498], [5.302, 9.323, 11.665], [2.8, 4.302, 5.426], [1.184, 4.244, 7.5], [5.595, 6.911, 14.107], [6.127, 1.205, 10.791], [1.604, 6.238, 9.139], [2.221, 1.836, 9.496], [2.955, 2.387, 14.61], [4.668, 3.981, 9.116], [5.572, 5.115, 9.775], [3.598, 0.368, 7.711], [8.024, 10.09, 8.455], [2.054, 6.816, 10.584], [6.052, 5.423, 14.603], [4.524, 2.376, 6.022], [1.084, 0.961, 5.79], [5.212, 10.276, 5.706], [9.383, 9.387, 5.902], [8.801, 9.416, 11.317], [9.633, 4.697, 11.939], [3.294, 1.959, 12.122], [1.238, 4.073, 5.888], [2.177, 0.593, 8.5], [4.113, 4.438, 7.679], [3.244, 9.978, 14.594], [6.049, 7.687, 5.691], [3.559, 7.416, 10.649], [2.629, 0.649, 5.309], [8.18, 9.292, 9.831], [10.377, 2.937, 16.926], [6.734, 9.429, 7.692], [9.28, 9.691, 7.507], [1.032, 0.646, 7.378], [7.888, 3.176, 10.355], [9.686, 1.483, 16.678], [1.016, 7.962, 11.007], [10.432, 10.447, 5.209], [4.257, 4.004, 6.121], [7.805, 10.391, 12.129], [7.942, 6.086, 17.131], [1.173, 9.552, 10.876], [10.214, 10.189, 11.101], [0.467, 5.274, 8.52], [6.216, 0.141, 12.032], [8.847, 8.084, 12.2], [1.176, 3.157, 11.479], [6.55, 6.152, 6.005], [5.463, 9.834, 23.98], [7.928, 8.414, 22.637], [2.913, 9.957, 24.093], [5.49, 6.457, 18.116], [9.863, 4.034, 15.859], [0.03, 0.961, 22.024], [10.352, 10.085, 15.82], [10.436, 9.985, 24.136], [9.764, 1.411, 23.783], [2.106, 4.852, 18.82], [0.061, 8.544, 22.033], [10.104, 8.716, 19.149], [9.531, 4.748, 23.65], [2.738, 6.99, 17.01], [3.764, 4.329, 16.572], [1.028, 3.027, 20.475], [6.433, 6.26, 20.643], [0.16, 4.895, 21.952], [3.024, 6.615, 24.02], [7.952, 4.562, 22.466], [1.863, 1.557, 19.375], [0.528, 3.074, 23.929], [8.397, 6.44, 24.111], [6.684, 10.019, 22.41], [1.491, 2.602, 17.152], [5.288, 6.764, 12.462], [4.937, 4.305, 19.148], [7.861, 4.709, 15.585], [5.492, 1.358, 22.174], [5.331, 2.846, 20.539], [4.167, 8.297, 23.531], [1.857, 3.07, 22.404], [8.65, 8.115, 14.186], [2.68, 8.324, 22.117], [1.569, 10.02, 22.486], [5.864, 0.7, 13.53], [4.219, 1.111, 23.784], [0.226, 4.912, 19.768], [1.108, 6.705, 20.404], [9.59, 8.089, 23.688], [0.337, 6.5, 23.992], [5.383, 4.153, 22.109], [2.758, 4.862, 22.176], [7.315, 3.664, 17.341], [5.745, 1.801, 24.791], [8.037, 2.101, 18.497], [8.427, 10.361, 14.769], [8.615, 3.02, 24.492], [6.893, 6.389, 22.593], [5.242, 0.33, 17.916], [8.003, 0.93, 23.062], [7.73, 10.228, 20.678], [4.287, 4.998, 23.685], [9.645, 10.163, 20.498], [7.388, 3.44, 19.959], [5.392, 8.381, 21.809], [9.699, 1.135, 19.264], [3.444, 3.075, 23.854], [1.528, 10.247, 20.207], [3.345, 1.155, 17.828], [9.866, 3.531, 18.373], [5.516, 6.827, 23.967], [2.697, 1.206, 22.262], [1.651, 6.524, 22.422], [5.419, 7.866, 19.727], [9.091, 8.599, 16.577], [5.976, 4.353, 24.471], [7.141, 0.666, 17.038], [1.515, 7.852, 18.802], [3.464, 7.149, 19.428], [7.03, 5.153, 18.889], [6.805, 2.868, 23.552], [8.884, 5.9, 19.53], [0.794, 0.77, 14.354], [8.843, 6.212, 14.605], [5.082, 1.655, 16.053], [3.743, 5.528, 18.238], [4.764, 9.142, 16.741], [0.252, 6.609, 17.908], [3.406, 2.512, 16.399], [3.78, 4.446, 13.326], [2.111, 10.133, 12.041], [6.619, 8.094, 14.389], [0.641, 6.091, 15.495], [3.49, 2.276, 20.157], [2.416, 0.747, 13.535], [4.774, 9.676, 19.387], [3.297, 8.541, 15.935], [6.992, 1.063, 15.115], [8.855, 7.51, 18.128], [6.153, 1.524, 19.194], [4.059, 7.233, 14.687], [1.279, 4.554, 13.768], [7.531, 2.749, 14.773], [0.11, 8.573, 14.533], [7.298, 8.182, 18.869], [1.622, 9.301, 16.838]]}, "structure_after_r2SCAN": {"cell_angstrom": [10.5, 10.5, 30.0], "elements": "Si Si O O Si O Si O Si Si O O O O O O Si O O Si O O Si O O O O O Si O O O O Si O O Si Si O O Si O Si Si O O Si Si O O O O O O Si O O O O O O O Si O O Si O Si Si O O Si O O O O O O Hf O Hf O O O Hf O O O O O O O Hf O O Hf O O O Hf O Hf Hf Hf Hf O Hf O Hf Hf O Hf O O O O O Hf O O Hf Hf O O Hf Hf O O O O O O O O O Hf Hf O O O Hf O Hf Hf O O O O Ta O O Ta Sr O O Sr O Ta O Ta Ta Ta O O O O O O O", "tags": "0101000011100001110111100100111111100110000111000101011000111001111011102221111221112111112212221111212212212112212121122121211112111222112111121111111111111111111111111", "positions_angstrom": [[4.026, 0.804, 6.178], [8.875, 4.487, 10.484], [7.85, 9.579, 5.332], [8.051, 5.79, 9.975], [6.425, 9.243, 6.09], [7.815, 1.216, 8.546], [9.622, 6.257, 6.007], [5.628, 2.714, 8.825], [5.058, 7.803, 11.137], [2.566, 2.638, 10.833], [1.832, 5.634, 11.628], [0.784, 2.546, 5.487], [5.471, 4.987, 5.538], [0.204, 5.222, 5.307], [9.85, 6.064, 7.626], [6.073, 7.544, 9.894], [6.905, 2.08, 9.637], [1.835, 9.806, 9.412], [6.724, 6.075, 7.599], [6.659, 6.183, 9.233], [10.166, 4.335, 9.528], [3.554, 3.807, 10.277], [0.741, 4.536, 12.268], [9.876, 7.841, 5.66], [8.093, 5.905, 5.498], [5.292, 9.348, 11.618], [2.8, 4.302, 5.426], [1.184, 4.244, 7.5], [5.557, 6.962, 14.06], [6.137, 1.224, 10.788], [1.593, 6.254, 9.13], [2.204, 1.832, 9.501], [2.922, 2.427, 14.58], [4.676, 3.986, 9.113], [5.581, 5.114, 9.777], [3.598, 0.368, 7.711], [8.024, 10.09, 8.455], [2.049, 6.831, 10.574], [6.008, 5.476, 14.564], [4.524, 2.376, 6.022], [1.084, 0.961, 5.79], [5.212, 10.276, 5.706], [9.383, 9.387, 5.902], [8.786, 9.414, 11.296], [9.63, 4.699, 11.934], [3.328, 1.984, 12.098], [1.238, 4.073, 5.888], [2.177, 0.593, 8.5], [4.113, 4.438, 7.679], [3.23, 10.012, 14.537], [6.049, 7.687, 5.691], [3.548, 7.442, 10.62], [2.629, 0.649, 5.309], [8.157, 9.282, 9.818], [10.332, 2.99, 16.86], [6.734, 9.429, 7.692], [9.28, 9.691, 7.507], [1.032, 0.646, 7.378], [7.892, 3.189, 10.337], [9.65, 1.537, 16.602], [1.015, 7.973, 11.016], [10.432, 10.447, 5.209], [4.257, 4.004, 6.121], [7.795, 10.383, 12.116], [7.896, 6.129, 17.078], [1.155, 9.562, 10.856], [10.19, 10.196, 11.052], [0.467, 5.274, 8.52], [6.208, 0.151, 12.016], [8.826, 8.076, 12.162], [1.188, 3.166, 11.49], [6.55, 6.152, 6.005], [5.391, 9.891, 23.919], [7.856, 8.472, 22.576], [2.841, 10.015, 24.032], [5.459, 6.496, 18.05], [9.814, 4.094, 15.801], [-0.061, 1.008, 21.958], [10.313, 10.135, 15.75], [10.364, 10.042, 24.075], [9.692, 1.468, 23.722], [2.065, 4.907, 18.748], [-0.01, 8.58, 21.971], [10.065, 8.753, 19.075], [9.46, 4.806, 23.59], [2.7, 7.026, 16.951], [3.731, 4.389, 16.496], [0.968, 3.075, 20.413], [6.399, 6.318, 20.569], [0.096, 4.951, 21.892], [2.952, 6.672, 23.96], [7.881, 4.62, 22.406], [1.804, 1.601, 19.316], [0.456, 3.131, 23.869], [8.325, 6.498, 24.05], [6.612, 10.076, 22.349], [1.451, 2.679, 17.066], [5.286, 6.796, 12.416], [4.891, 4.348, 19.089], [7.825, 4.751, 15.54], [5.42, 1.416, 22.114], [5.264, 2.897, 20.49], [4.096, 8.354, 23.471], [1.786, 3.127, 22.343], [8.594, 8.163, 14.146], [2.608, 8.381, 22.056], [1.497, 10.078, 22.426], [5.842, 0.711, 13.502], [4.148, 1.168, 23.723], [0.188, 4.953, 19.709], [1.059, 6.742, 20.336], [9.518, 8.147, 23.627], [0.265, 6.558, 23.931], [5.312, 4.246, 22.034], [2.686, 4.919, 22.116], [7.286, 3.7, 17.299], [5.673, 1.858, 24.731], [7.985, 2.141, 18.468], [8.387, 10.408, 14.727], [8.543, 3.078, 24.431], [6.822, 6.446, 22.533], [5.193, 0.367, 17.867], [7.931, 0.988, 23.001], [7.674, 10.323, 20.61], [4.215, 5.055, 23.625], [9.591, 10.203, 20.426], [7.356, 3.479, 19.92], [5.328, 8.424, 21.748], [9.676, 1.163, 19.183], [3.372, 3.132, 23.794], [1.469, 10.305, 20.159], [3.285, 1.19, 17.774], [9.826, 3.574, 18.31], [5.444, 6.884, 23.907], [2.626, 1.263, 22.202], [1.579, 6.582, 22.362], [5.374, 7.907, 19.664], [9.057, 8.618, 16.494], [5.904, 4.411, 24.411], [7.105, 0.693, 17.004], [1.469, 7.868, 18.733], [3.427, 7.187, 19.356], [7.0, 5.197, 18.843], [6.733, 2.925, 23.492], [8.846, 5.956, 19.465], [0.774, 0.813, 14.302], [8.787, 6.266, 14.562], [5.056, 1.698, 16.009], [3.714, 5.57, 18.174], [4.706, 9.165, 16.706], [0.206, 6.639, 17.837], [3.375, 2.563, 16.366], [3.757, 4.514, 13.37], [2.084, 10.188, 12.0], [6.56, 8.161, 14.347], [0.588, 6.17, 15.434], [3.422, 2.34, 20.104], [2.403, 0.794, 13.498], [4.759, 9.734, 19.358], [3.253, 8.57, 15.87], [6.956, 1.113, 15.087], [8.812, 7.557, 18.066], [6.064, 1.614, 19.108], [4.008, 7.262, 14.611], [1.262, 4.597, 13.761], [7.49, 2.8, 14.721], [0.057, 8.643, 14.447], [7.258, 8.229, 18.808], [1.58, 9.335, 16.763]]}, "run_times": ["melt and quench of 2 cells with the learned potential PET-MAD, 64 runs (169 atoms): 2,132 to 3,980 s each on 4 vCPUs (AMD EPYC, Intel Xeon).", "r²SCAN relaxation, 128 runs (169 atoms): 130 to 752 s each on 16 vCPUs (AMD EPYC, Intel Xeon).", "HSE06 single point, 4 runs (169 atoms): 419 to 652 s each on 16 vCPUs (AMD EPYC)."]}